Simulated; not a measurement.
{"formula": "RbBi(SO4)2", "space_group": "R-3", "property": "Bader charges", "method": {"name": "r²SCAN, with Bader's analysis of the density", "program": "our DFT code", "known_error": "In our tests on over 100 crystals, our DFT code's and VASP's mean charges of an element differed by 0.01 e in the median, and by about 0.3 e at most, in perchlorates, where our DFT code's match a calculation with all the electrons."}, "notes": ["A Bader charge is not an oxidation state: in a salt it's usually smaller, and in an alloy it also counts how the atoms share the space.", "Our own script averages the atoms' charges, and gives any maximum of the density on a bond between two like atoms of a non-metal or metalloid to those atoms.", "The values leave out spin–orbit coupling.", "The remaining notes are on the crystal's structure and ground state.", "With spin–orbit coupling a gap in r²SCAN is usually too narrow, so it needn't be nearer the real one than the gap without."], "values": {"mean_charges_e": {"Rb": 0.92, "Bi": 2.2, "S": 4.06, "O": -1.4}, "mean_basin_volumes_Å3": {"Rb": 26.1, "Bi": 17.7, "S": 3.6, "O": 16.7}}, "structure": {"cell": {"a": 5.11, "c": 24.616}, "sites": [["Rb", "3a", 0, 0, 0], ["Bi", "3b", 0, 0, 0.5], ["S", "6c", 0, 0, 0.2451], ["O", "6c", 0, 0, 0.3039], ["O", "18f", -0.0076, 0.2703, 0.2237]], "relaxed_in": "r²SCAN", "starting_structure": "a calculated one, made by putting other elements into a structure from the Materials Project or the Crystallography Open Database and relaxing it with the learned potential PET-OMat"}, "ground_state": {"method": "r²SCAN", "program": "our DFT code", "energy_above_hull_meV_per_atom": 0, "magnetic_order": "none"}, "notes_on_the_results": {"notes": ["The remaining notes are on the crystal's structure and ground state.", "Without spin–orbit coupling, a wide gap in r²SCAN of an oxide of Bi is typically within about 10% of the measured edge of absorption."]}, "run_times": {"this_property": ["Our DFT code, r²SCAN single point with Bader charges (12 atoms, 242 k-points): 40 s on 4 vCPUs (Intel Xeon)."]}}